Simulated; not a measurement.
{"formula": "ZrTaB3", "space_group": "Cmcm", "property": "orbital make-up of the electronic states", "method": {"name": "r²SCAN, with Löwdin's projections of the states", "program": "our DFT code", "known_error": "In our tests on 61 crystals, our DFT code and VASP agreed within 0.05 eV on a centre and 1 point on a share nine times in ten, but another choice of orbitals often changes a share by 10 to 60% of itself, and typically moves a centre by 0.1 eV, or by 0.3 for an early metal's d and 0.7 for a metal's p."}, "notes": ["Our DFT code projects the states on free atoms' orbitals, made orthogonal by Löwdin's method, and our own script averages over energy, so counts and shares are approximate.", "A shell's centre is the mean energy of the middle 80% of its filled states, over all its element's atoms, and its marks are the means around their 10% and 90% points. Its count includes its share of the bonds, so a formally empty shell has one too.", "Energies are from the Fermi level, and states are counted down to −17 eV. A shell may have gaps between its marks, so its centre is a mean and needn't be a level. Weight in a distant band can pull a mark far out, and the centre too.", "Densities of states are of both spins, and are converged to about 5%, except beside narrow peaks and in dips. Those at the Fermi level are averaged over about 0.1 eV, so beside a steep edge they take in its tail.", "The rest of the states lies in shells that aren't named, such as most elements' outer s, or in no orbital, as between the atoms. Most metals' empty p shells aren't projected on, so their neighbours' counts and shares take in part of that weight.", "These states are calculated without spin–orbit coupling, which would split Ta 5d."], "values": {"filled_shells": {"Zr 4d": {"electrons_per_atom": 3.0, "centre_eV": -3.86, "lower_mark_eV": -9.4, "upper_mark_eV": -1.2}, "Ta 5d": {"electrons_per_atom": 3.9, "centre_eV": -3.31, "lower_mark_eV": -7.4, "upper_mark_eV": -1.0}, "B 2p": {"electrons_per_atom": 2.5, "centre_eV": -4.8, "lower_mark_eV": -9.2, "upper_mark_eV": -2.4}}, "states_at_the_fermi_level_per_eV_per_atom": 0.14, "mean_states_per_eV_per_atom_in_ranges_from_the_fermi_level": {"−1.5 to 0 eV": 0.17, "−0.3 to 0 eV": 0.13, "0 to 0.3 eV": 0.14, "0 to 1.5 eV": 0.23}, "shares_at_the_fermi_level_percent": {"Ta 5d": 48, "Zr 4d": 29, "B 2p": 20, "the rest": 4}, "states_at_the_fermi_level_per_eV_per_atom_of_its_element": {"Zr 4d": 0.21, "Ta 5d": 0.34, "B 2p": 0.047}}, "structure": {"cell": {"a": 3.42, "b": 19.655, "c": 3.165}, "sites": [["Zr", "4c", 0, 0.0704, 0.25], ["Ta", "4c", 0, 0.7955, 0.25], ["B", "4c", 0, 0.3826, 0.25], ["B", "4c", 0, 0.4765, 0.25], ["B", "4c", 0, 0.6675, 0.25]], "relaxed_in": "r²SCAN", "starting_structure": "a calculated one, made by putting other elements into a structure from the Materials Project or the Crystallography Open Database and relaxing it with the learned potential PET-OMat"}, "ground_state": {"method": "r²SCAN", "program": "our DFT code", "energy_above_hull_meV_per_atom": 29, "magnetic_order": "none"}, "notes_on_the_results": {"notes": ["Within 1.5 eV of the Fermi level the density of states, per eV and atom and averaged over about 0.1 eV, is highest (0.29) at the upper end of that range. Within 1.5 eV of the Fermi level it is lowest (0.12) at −0.25 eV."]}, "run_times": {"this_property": ["Our DFT code, r²SCAN single point with density of states (10 atoms, 11×11×11 k-mesh, 7,581-point k-mesh for the density of states): 29 s on 16 vCPUs (AMD EPYC)."]}}